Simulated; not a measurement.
{"formula": "Sr2IrC", "space_group": "Immm", "property": "Bader charges", "method": {"name": "r²SCAN+rVV10, with Bader's analysis of the density", "program": "our DFT code", "known_error": "In our tests on over 100 crystals, our DFT code's and VASP's mean charges of an element differed by 0.01 e in the median, and by about 0.3 e at most, in perchlorates, where our DFT code's match a calculation with all the electrons."}, "notes": ["A Bader charge is not an oxidation state: in a salt it's usually smaller, and in an alloy it also counts how the atoms share the space.", "Our own script averages the atoms' charges, and gives any maximum of the density on a bond between two like atoms of a non-metal or metalloid to those atoms.", "Electrons between the atoms, as in an electride, count as an atom's unless the density has a maximum there.", "The values leave out spin–orbit coupling."], "values": {"mean_charges_e": {"Sr": 1.07, "Ir": -0.86, "C": -1.28}, "mean_basin_volumes_Å3": {"Sr": 33.3, "Ir": 36.6, "C": 13.8}}, "structure": {"cell": {"a": 3.849, "b": 4.021, "c": 15.122}, "sites": [["Sr", "4i", 0, 0, 0.382], ["Ir", "2a", 0, 0, 0], ["C", "2b", 0, 0.5, 0.5]], "relaxed_in": "r²SCAN+rVV10", "starting_structure": "a calculated one from the Open Quantum Materials Database"}, "ground_state": {"method": "r²SCAN+rVV10", "program": "our DFT code", "energy_above_hull_meV_per_atom": 16, "magnetic_order": "none"}, "run_times": {"this_property": ["Our DFT code, r²SCAN+rVV10 single point with Bader charges (4 atoms, 1,944 k-points): 11 s on 16 vCPUs (Intel Xeon)."]}}